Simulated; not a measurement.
{"molecule": "YCl2(OMe)", "what": "The cross section and rate for the ionisation of dichloro(methoxo)yttrium by electrons, with its polarisability, in the gas", "formula": "CH3Cl2OY", "ligands": {"OMe": "methoxo"}, "about": "Each species is calculated as one molecule in vacuum, in its lowest form found. Molecules are chosen to fill series, and some have never been made.", "series": ["The ions of MCl2(OMe), in the gas", "The ions of YCl2X, in the gas", "The ions of YCl₃₋ₙ(OMe)ₙ, in the gas"], "method": {"structure": "The lowest form found of the neutral, a singlet, from starts that the learned potential OrbMol-v2 proposed. It was relaxed in ωB97X-D3(BJ), in PySCF.", "cross_section": "The binary-encounter-Bethe (BEB) model of Kim and Rudd (Phys. Rev. A 50, 3954), a formula with no fitted constant, on the binding and kinetic energies of Hartree–Fock orbitals from PySCF 2.15.1. Those are in def2-TZVP. The level with the largest share (48%) of the orbital that ωB97X-D3(BJ)'s ion lacks is moved to ωB97M-V's vertical ionisation energy, as is any that lies above that, and the others keep Hartree–Fock's energies, which are often too deep. The rates depend strongly on those levels, so they're rougher than the peak. It's the total over all the ions that a collision gives, but leaves out excitation followed by autoionisation. Orbitals of like energies are listed together. Atoms beyond Ne have that basis uncontracted, and SBKJC core potentials, after Huo and Kim (Chem. Phys. Lett. 319, 576). Ionisation from those cores is left out.", "on_G₀W₀'s_levels": "The same sum, on ωB97X-D3(BJ)'s orbitals in that basis, with their binding energies from PySCF's G₀W₀ (density-fitted, by analytic continuation), and with no level moved. Each estimates a band of the photoelectron spectrum, without spin–orbit coupling, though beyond about 20 eV a real band often breaks up into satellites. Levels that DFT puts deeper than 40 eV only keep DFT's energies, and are marked so. A level's make-up is Löwdin's, in the free atoms' orbitals.", "dipole_and_polarisability": "ωB97M-V without its VV10 term, in PySCF, with all electrons in x2c-TZVPPall and diffuse functions. The polarisability is the electronic part alone, from the dipole in small static fields."}, "checks_against_measurements": ["On 1 measured peak cross section of a transition metal's compound, BEB on Hartree–Fock's levels is off by 0.30 Å² (2.0%), but that is too few to judge. BEB on G₀W₀'s levels is off by 9.7%.", "The rates, and the cross sections away from the peak, aren't checked.", "On 23 measured first photoelectron bands of transition metals' compounds (mostly closed shells), G₀W₀ is off by a mean of 0.25 eV (2.6%) and at most 0.7 eV, which passes the limit of 5% that was set beforehand. Their deeper levels aren't checked.", "On 16 measured polarisabilities (of hydrides, halides, three metallocenes and OsO4), ωB97M-V is off by a mean of 0.31 Å³ (3.6%), which passes the limit of 6% that was set beforehand, as do its trends. It had no case like this one, so this counts as unchecked."], "vertical_ionisation_energy_eV": {"ωB97M-V": 10.57, "PBE0-D3(BJ)": 10.13, "r²SCAN-D4": 9.78, "B2GP-PLYP-D3(BJ)": 10.68, "CCSD(T)": 10.74}, "Hartree–Fock_orbitals_[binding_eV,kinetic_eV,electrons]": [[11.9, 30.2, 2], [12.1, 27.1, 2], [12.1, 36.8, 2, "moved to the ionisation energy"], [12.2, 21.9, 4], [12.3, 44.0, 2], [12.9, 30.7, 2], [13.2, 23.7, 2], [16.7, 53.0, 2], [16.9, 33.9, 4], [24.7, 43.9, 2], [28.1, 16.1, 4], [34.4, 59.4, 2], [36.8, 35.6, 4], [38.2, 46.7, 2], [61.9, 24.3, 2], [306.9, 436.0, 2], [559.0, 794.4, 2]], "BEB_cross_section_Å²": {"12 eV": 0.164, "15 eV": 2.07, "20 eV": 5.44, "30 eV": 9.9, "50 eV": 13.6, "70 eV": 14.5, "100 eV": 14.1, "200 eV": 11.2, "500 eV": 6.58, "1000 eV": 3.99}, "its_peak": {"eV": 75, "Å²": 14.5}, "BEB_rate_coefficient_for_Maxwellian_electrons_m³_per_s": {"kT = 2 eV": {"value": 2.7e-16, "with_the_methods'_highest_and_lowest_ionisation_energies": [2.6e-16, 3.2e-16]}, "kT = 3 eV": {"value": 2.6e-15, "with_the_methods'_highest_and_lowest_ionisation_energies": [2.5e-15, 2.9e-15]}, "kT = 5 eV": {"value": 1.9e-14, "with_the_methods'_highest_and_lowest_ionisation_energies": [1.8e-14, 2e-14]}, "kT = 10 eV": {"value": 9.9e-14, "with_the_methods'_highest_and_lowest_ionisation_energies": [9.9e-14, 1e-13]}}, "on_G₀W₀'s_levels": {"G₀W₀_levels_[binding_eV,kinetic_eV,electrons,make-up]": [[10.9, 46.7, 2, "53% O 2p, 29% Cl 3p"], [11.1, 46.5, 2, "55% O 2p, 20% Cl 3p"], [11.4, 26.3, 4, "83% Cl 3p"], [11.5, 22.2, 4, "90% Cl 3p"], [12.0, 28.5, 2, "70% Cl 3p"], [12.3, 23.8, 2, "87% Cl 3p"], [15.4, 54.6, 2, "55% O 2p, 21% C 2p"], [15.8, 32.7, 4, "48% C 2p, 24% H 1s"], [22.2, 45.9, 2, "35% C 2s, 32% H 1s"], [23.6, 15.9, 4, "90% Cl 3s"], [29.9, 66.9, 2, "52% O 2s"], [33.6, 35.7, 4, "98% Y 4p"], [34.0, 39.3, 2, "81% Y 4p"], [54.8, 24.5, 2, "98% Y 4s", "DFT's"], [280.9, 435.6, 2, "99% C 1s", "DFT's"], [522.8, 793.8, 2, "100% O 1s", "DFT's"]], "BEB_cross_section_Å²": {"12 eV": 0.394, "15 eV": 2.76, "20 eV": 6.56, "30 eV": 11.5, "50 eV": 15.4, "70 eV": 16.2, "100 eV": 15.7, "200 eV": 12.3, "500 eV": 7.19, "1000 eV": 4.34}, "its_peak": {"eV": 72, "Å²": 16.2}, "BEB_rate_coefficient_for_Maxwellian_electrons_m³_per_s": {"kT = 2 eV": 3.7e-16, "kT = 3 eV": 3.4e-15, "kT = 5 eV": 2.3e-14, "kT = 10 eV": 1.2e-13}, "agreement": "Its first level, at 10.89 eV, is 3% above ωB97M-V's vertical ionisation energy. Its peak is 12% above that on Hartree–Fock's levels, and its rate at kT = 3 eV is 30% above theirs."}, "in_ωB97M-V": {"dipole_moment_D": 3.14, "mean_polarisability_Å³": 12.3}, "atoms_in_ωB97X-D3(BJ)_Å": "Y 0.000 0.000 0.000; Cl -1.083 1.758 1.347; Cl 2.394 -0.563 0.173; C -1.891 -1.706 -2.225; O -1.109 -1.002 -1.300; H -2.462 -2.493 -1.721; H -2.598 -1.033 -2.721; H -1.258 -2.173 -2.987", "run_times": ["ωB97X-D3(BJ) relaxations of a neutral species, with its vibrations, and its single points in four functionals and with spin–orbit coupling, and its ions at that structure, its Hartree–Fock orbitals and its dipole in small fields, in PySCF (8 atoms): 324 s on 8 vCPUs (Intel Xeon).", "ωB97X-D3(BJ) single points of a neutral and its cation, with the neutral's Hartree–Fock orbitals and G0W0 levels, in PySCF (8 atoms): 78 s on 4 vCPUs (AMD EPYC)."]}